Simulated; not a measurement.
{"formula": "BaPtSn2", "space_group": "R-3m", "property": "orbital make-up of the electronic states", "method": {"name": "r²SCAN, with Löwdin's projections of the states", "program": "our DFT code", "known_error": "In our tests on 61 crystals, our DFT code and VASP agreed within 0.05 eV on a centre and 1 point on a share nine times in ten, but another choice of orbitals often changes a share by 10 to 60% of itself, and typically moves a centre by 0.1 eV, or by 0.3 for an early metal's d and 0.7 for a metal's p."}, "notes": ["Our DFT code projects the states on free atoms' orbitals, made orthogonal by Löwdin's method, and our own script averages over energy, so counts and shares are approximate.", "A shell's centre is the mean energy of the middle 80% of its filled states, over all its element's atoms, and its marks are the means around their 10% and 90% points. Its count includes its share of the bonds, so a formally empty shell has one too.", "Energies are from the Fermi level, and states are counted down to −12 eV, or −17 for Ba 5p, Sn 5s and Sn 5p. A shell may have gaps between its marks, so its centre is a mean and needn't be a level. Weight in a distant band can pull a mark far out, and the centre too.", "Densities of states are of both spins, and are converged to about 5%, except beside narrow peaks and in dips. Those at the Fermi level are averaged over about 0.1 eV, so beside a steep edge they take in its tail.", "The rest of the states lies in shells that aren't named, such as most elements' outer s, or in no orbital, as between the atoms. Most metals' empty p shells aren't projected on, so their neighbours' counts and shares take in part of that weight.", "The empty d shell of Ba is projected on for the shares, and not for the counts.", "The d shell of Ba is wide enough to take in part of the neighbours' states, so its weight at the Fermi level can be too high.", "These states are calculated without spin–orbit coupling, which would split Ba 5p, Pt 5d and Sn 5p."], "values": {"filled_shells": {"Ba 5p": {"electrons_per_atom": 6.0, "centre_eV": -13.98, "lower_mark_eV": -14.1, "upper_mark_eV": -13.6}, "Pt 5d": {"electrons_per_atom": 9.1, "centre_eV": -3.3, "lower_mark_eV": -5.0, "upper_mark_eV": -1.8}, "Sn 5s": {"electrons_per_atom": 1.6, "centre_eV": -7.29, "lower_mark_eV": -9.8, "upper_mark_eV": -2.6}, "Sn 5p": {"electrons_per_atom": 3.0, "centre_eV": -2.75, "lower_mark_eV": -7.0, "upper_mark_eV": -0.6}}, "states_at_the_fermi_level_per_eV_per_atom": 0.35, "mean_states_per_eV_per_atom_in_ranges_from_the_fermi_level": {"−1.5 to 0 eV": 0.58, "−0.3 to 0 eV": 0.37, "0 to 0.3 eV": 0.35, "0 to 1.5 eV": 0.32}, "shares_at_the_fermi_level_percent": {"Sn 5p": 46, "Ba 5d": 32, "Pt 5d": 11, "Sn 5s": 2, "the rest": 7}, "states_at_the_fermi_level_per_eV_per_atom_of_its_element": {"Ba 5d": 0.46, "Pt 5d": 0.16, "Sn 5s": 0.016, "Sn 5p": 0.33}}, "structure": {"cell": {"a": 4.534, "c": 19.206}, "sites": [["Ba", "3a", 0, 0, 0], ["Pt", "3b", 0, 0, 0.5], ["Sn", "6c", 0, 0, 0.2131]], "relaxed_in": "r²SCAN", "starting_structure": "a calculated one from the Alexandria database"}, "ground_state": {"method": "r²SCAN", "program": "our DFT code", "energy_above_hull_meV_per_atom": 24, "magnetic_order": "none"}, "notes_on_the_results": {"notes": ["Within 1.5 eV of the Fermi level the density of states, per eV and atom and averaged over about 0.1 eV, is highest (0.86) at −1.05 eV. It stays above half of that from −1.73 to −0.58 eV, which reaches beyond those 1.5 eV. Within 1.5 eV of the Fermi level it is lowest (0.26) at +0.85 eV.", "The remaining notes are on the crystal's structure and ground state.", "Another structure of this formula, one from Alexandria in space group Cmcm, lies 23 meV per atom below the crystal."]}, "run_times": {"this_property": ["Our DFT code, r²SCAN single point with density of states, 2 runs (4 atoms, 9×9×9 k-mesh, 17×17×17 k-mesh for the density of states): 18 to 20 s each on 16 vCPUs (Intel Xeon).", "Of these, the runs added for the analysis of the shells (methods run: r²SCAN) used 4.8 vCPU-minutes.", "Of these, the runs added for the analysis of the Fermi level (methods run: r²SCAN) used 5.3 vCPU-minutes.", "A calculation may also rest on runs that weren't added for it."]}}